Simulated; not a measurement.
{"formula": "CaAu2InGa", "space_group": "P4/nmm", "property": "plasma frequency and Fermi velocity", "method": {"name": "r²SCAN", "program": "The DFT code and BoltzTraP2 26.3.1", "known_error": "In our tests on 28 metals, its plasma frequencies missed the measured ones by 13% in the median and were mostly too high, most of all in the magnets Fe and FeSn, at 1.7 and 2.6 times the measured."}, "notes": ["BoltzTraP2 interpolated the bands from 594 irreducible k-points. The sums over the Fermi surface are at 300 K, without spin–orbit coupling. The plasma frequency is Drude's, unscreened. All electrons are taken to have one mean free path λ, which isn't calculated. Correlations that make electrons heavier are left out."], "values": {"plasma_frequency_eV": 5.4, "rms_fermi_velocity_1e5_m_per_s": 7.94, "resistivity_times_mean_free_path_1e-16_ohm_m2": 13.9, "lowest_plasma_frequency_eV": 2.8, "highest_plasma_frequency_eV": 6.31, "resistivity_times_mean_free_path_along_best_axis_1e-16_ohm_m2": 10.2, "resistivity_times_mean_free_path_along_worst_axis_1e-16_ohm_m2": 49.7}, "structure": {"origin_choice": 2, "cell": {"a": 4.45, "c": 11.188}, "sites": [["Ca", "2c", 0.25, 0.25, 0.2678], ["Au", "2a", 0.75, 0.25, 0], ["Au", "2c", 0.25, 0.25, 0.6189], ["In", "2c", 0.25, 0.25, 0.8577], ["Ga", "2b", 0.75, 0.25, 0.5]], "relaxed_in": "r²SCAN", "starting_structure": "a calculated one from the Open Quantum Materials Database"}, "ground_state": {"method": "r²SCAN", "program": "dft", "energy_above_hull_meV_per_atom": 59, "magnetic_order": "none"}, "notes_on_the_results": {"notes": ["The plasma frequency is 6.31 eV in the ab plane and 2.80 along c, with a root mean square of 5.40. On their own k-mesh, these sums have 0.39 states per eV and atom at the Fermi level.", "The resistivity times λ is 10.2 × 10⁻¹⁶ Ω m² in the ab plane and 49.7 along c, with a harmonic mean of 13.9."]}, "run_times": {"this_property": ["r²SCAN single point with band energies (10 atoms, 196 k-points, bands at 50 k-points): 19 s on 4 vCPUs (AMD EPYC).", "r²SCAN single point with band energies, 6 runs (10 atoms, 196 k-points): from 8 s (bands at 105 k-points) to 21 s (bands at 320 k-points) on 16 vCPUs (AMD EPYC), summing to 90 s.", "BoltzTraP2, band interpolation and Boltzmann transport, 4 runs (10 atoms, 7 bands): from 7 s (50 irreducible k-points) to 10 s (594 irreducible k-points) on 4 vCPUs (Intel Xeon), summing to 33 s.", "Together these used 27 vCPU-minutes."]}}